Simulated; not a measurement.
{"property": "adsorption energy beyond DFT", "adsorbate": "MeNH2", "adsorbate_name": "methylamine", "adsorbate_formula": "CH5N", "surface": "bare Mo(110)", "series": ["Adsorption of ammonia and the methylamines on bare Mo(110), changing the number of methyl groups", "Adsorption of ammonia and the primary amines, RNH2, on bare Mo(110), changing the group R", "Adsorption of MeNH2 on the close-packed faces of bare metals, changing the metal", "Adsorption of MeNH2 on the metals, nitrides and oxides that meet in selective deposition, changing the surface"], "definition": "The energy of the slab with one adsorbate, less those of the relaxed clean slab and the free adsorbate, so that a negative one means binding. It has no zero-point, thermal or spin–orbit term.", "slab": "The slab was cut from the bulk crystal, with 4 atomic layers. The lowest 2 are held at the bulk's places. Its cell has 64 Mo, and one adsorbate on one side, which is 0.89 per nm².", "structures": "A value beyond DFT is from single points on r²SCAN+rVV10's lattice and structures, and not at its own minimum. The structure with the adsorbate is the lowest found in which it stays whole, from poses that learned potentials proposed. Its N is bonded to 1 Mo of the surface.", "methods": {"RPA": "Exact exchange and the RPA's correlation on PBEsol's orbitals, with PAW, cutoffs of 570 eV for the orbitals and 200 eV for the response, and the DFT code's own corrections for that cutoff and for the mesh. It takes the whole slab, without spin, in a cell 24 Å high, with a shifted 2×2 mesh, and the free adsorbate in a box. The slab has Fermi–Dirac smearing of 0.1 eV.", "the functionals": "Plane-wave PAW DFT, with a dipole correction and Gaussian smearing of 0.2 eV, extrapolated to none. r²SCAN+rVV10 relaxed the slabs at a cutoff of 570 eV with a Γ-centred 3×3 mesh. rev-vdW-DF2, vdW-DF2 and RPBE each relaxed the lowest structure and its references again, with no search of its own (so a looser form may be lower in it) and with the slab scaled to its own lattice, at 510 eV (570 for vdW-DF2). The free adsorbate is in a box, at Γ with 0.01 eV of smearing. The DFT code's cutoffs are the middle of a smooth edge, and its single points have its search for lower electronic states. The slab's runs have no spin."}, "known_errors": {"beyond DFT": "This sort of face and adsorbate is unchecked against measurements. Against 16 measured energies of NH₃ and small organic molecules on Cu, Ag, Au and Pt, RPA erred by 0.12 eV (18%) on average, and missed our marks for changes between like cases; r²SCAN+rVV10 erred by 0.22 eV (31%) in the same cases. In tests of convergence alone, a finer mesh or a higher response cutoff moved the RPA by 0.01 eV (1%) on average.", "the functionals": "Against 16 measured energies of NH₃ and small organic molecules on Cu, Ag, Au and Pt, r²SCAN+rVV10 failed our check. It missed them by 0.22 eV on average (31% of their mean), always binding too strongly, and changes between like cases by 0.22 eV (42%). The other methods' errors in the energies were 11% in rev-vdW-DF2, 34% in vdW-DF2 and 55% in RPBE (4 cases). Against the RPA on its own structures, on Cu, Ru, Mo and TiN, r²SCAN+rVV10 bound molecules more strongly by 0.42 eV on average (44%, in 38 cases), and atoms and radicals by 0.45 eV (12%, in 17). rev-vdW-DF2 did so by 21% and 13%. In 70 random cases, two searches that were at least as thorough as this one differed by over 0.05 eV in five (by up to 1.2 eV, or about 50%), and in a sixth only one of them found a minimum with the molecule whole. So a lower structure is missed in a few per cent or more. In 25 cases, 1.3 to 2 times the area moved the energy by 0.02 eV on average (1%), and 0.19 at most. On ten metallic faces two more held layers moved CO's and O's energies by 0.06 eV on average (2%), and by 0.13 at most."}, "adsorption_energy_eV": {"RPA": -1.2, "r²SCAN+rVV10": -1.4, "rev-vdW-DF2": -1.29, "vdW-DF2": -1.01, "RPBE": -0.68}, "agreement": "All the methods agree on the sign.", "structure": {"about": "In Å, from the slab's nearest atom, with z along the outward normal.", "cell_ang": [[10.891, 0.0, 0.0], [-3.63, 10.268, 0.0], [0.0, 0.0, 24.0]], "adsorbate": ["C -1.18 -0.39 3.07", "N -0.01 0.05 2.29", "H -1.02 -0.27 4.15", "H -2.05 0.19 2.77", "H -1.38 -1.44 2.86", "H 0.81 -0.50 2.55", "H 0.22 1.01 2.53"], "nearest_atoms_of_the_slab": ["Mo 0.00 0.00 0.00", "Mo -2.73 0.00 -0.15", "Mo -1.82 -2.58 -0.15", "Mo -0.90 2.59 -0.16", "Mo 2.73 0.02 -0.15", "Mo 0.90 -2.57 -0.16", "Mo 1.82 2.59 -0.14", "Mo -3.63 2.58 -0.13", "Mo 3.63 -2.56 -0.13", "Mo -5.45 0.01 -0.14"]}, "run_times": ["the RPA on PBEsol's orbitals, in the DFT code, 2 runs (64 to 71 atoms): 235 to 256 s each on one H100.", "the RPA on PBEsol's orbitals, for the free adsorbate, in the DFT code (7 atoms): 20 s on one H200."]}